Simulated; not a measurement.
{"formula": "Sr2La2MgTi3O12", "space_group": "P1", "property": "piezoelectric response", "method": {"name": "r²SCAN, from the Berry phases and stresses of strained cells, the Born charges and the vibrations at Γ, at 0 K", "program": "dft", "known_error": "In our tests of r²SCAN on three crystals like wurtzite, d₃₃ was 2 to 20% from the measured one, and a soft crystal's coefficients, or those whose electrons' and atoms' parts largely cancel, can be much further off."}, "notes": ["The coefficients are the independent ones of one domain, in Voigt's notation, with x along a and y in the plane of a and b. e is for a held strain, and d for a free crystal. Both change sign in the inverted crystal.", "The remaining notes are on the crystal's structure and ground state.", "The gap in r²SCAN is typically 20 to 30% too narrow, by our tests."], "structure": {"cell": {"a": 5.549, "b": 5.56, "c": 7.825, "alpha": 89.96, "beta": 89.98, "gamma": 90}, "sites": [["Sr", "1a", 0, 0, 0], ["Sr", "1a", 0.4732, 0.4988, 0.4889], ["La", "1a", 0.5013, 0.4953, 0.007], ["La", "1a", 0.9615, 0.988, 0.4812], ["Mg", "1a", 0.4858, 0.9971, 0.2435], ["Ti", "1a", 0.4775, 0.9972, 0.7426], ["Ti", "1a", 0.9812, 0.4954, 0.7452], ["Ti", "1a", 0.9892, 0.4964, 0.2441], ["O", "1a", 0.2049, 0.7661, 0.2789], ["O", "1a", 0.217, 0.7706, 0.7076], ["O", "1a", 0.2588, 0.2819, 0.2138], ["O", "1a", 0.2625, 0.2714, 0.7755], ["O", "1a", 0.4832, 0.9278, 0.9831], ["O", "1a", 0.5094, 0.0486, 0.5049], ["O", "1a", 0.7313, 0.7333, 0.7146], ["O", "1a", 0.7273, 0.7217, 0.2697], ["O", "1a", 0.7557, 0.2409, 0.7787], ["O", "1a", 0.7638, 0.2391, 0.2147], ["O", "1a", 0.9906, 0.5508, 0.9903], ["O", "1a", 0.9925, 0.4306, 0.4983]], "relaxed_in": "r²SCAN", "starting_structure": "a calculated one from the Materials Project"}, "values": {"largest_longitudinal_e_C_per_m2": 4.86, "largest_longitudinal_d_pC_per_N": 25.3, "largest_shear_d_pC_per_N": 39.2, "size_of_hydrostatic_d_pC_per_N": 19.2, "largest_longitudinal_g_mV_m_per_N": 27.0, "largest_thickness_coupling_k2_percent": 11.0, "largest_shear_thickness_coupling_k2_percent": 9.7, "largest_clamped_film_e31f_C_per_m2": 2.5, "largest_harvesting_figure_GPa": 6.5, "e_C_per_m2": {"e11": -4.37, "e12": -3.24, "e13": -0.79, "e14": 0.06, "e15": -0.52, "e16": -0.35, "e21": 0.8, "e22": -1.18, "e23": -0.35, "e24": 0.03, "e25": 0.06, "e26": -2.47, "e31": -0.6, "e32": 0.58, "e33": -0.03, "e34": -0.44, "e35": -0.32, "e36": -0.22}, "d_pC_per_N": {"d11": -16.0, "d12": -8.9, "d13": 5.9, "d14": 0.9, "d15": -5.9, "d16": -6.7, "d21": 4.5, "d22": -5.2, "d23": -1.9, "d24": 1.4, "d25": 0.5, "d26": -38.7, "d31": -3.2, "d32": 3.1, "d33": -0.6, "d34": -4.0, "d35": -3.5, "d36": -3.5}}, "ground_state": {"method": "r²SCAN", "program": "dft", "energy_above_hull_meV_per_atom": 16, "magnetic_order": "none"}, "notes_on_the_results": {"notes": ["Elastic constants, with the atoms free and no field: C₁₁ = 262, C₁₂ = 85.1, C₁₃ = 87.3, C₂₂ = 297, C₂₃ = 125, C₃₃ = 279, C₄₄ = 106, C₅₅ = 99.9 and C₆₆ = 64.3 GPa, among others.", "The longitudinal e is largest in size along (x, y, z) = (0.76, 0.64, 0.07), at −4.86 C/m². Of that, +0.13 comes from the electrons with the atoms held, and −4.99 from the atoms' shifts.", "A plate's most nearly longitudinal thickness vibration has a coupling k² of up to 11.0%, with the plate's normal along (x, y, z) = (0.77, 0.64, 0.05). Along it, the static permittivity with the cell held is 92.1, and the stiffness against stretching is 234 GPa. A shear thickness vibration's k² is up to 9.7%, with the normal along (x, y, z) = (−0.10, 1.00, 0.00). Its motion is along (x, y, z) = (0.99, 0.08, −0.09), with an e of 2.56 C/m² in size and a stiffness at zero field of 65.4 GPa. The static permittivity along that normal is 105.", "In a film that its substrate holds in the plane, the transverse coefficient e₃₁,f, which is the charge on its faces for a stretch in the plane, is up to 2.50 C/m² in size, with the film's normal along (x, y, z) = (−0.82, 0.00, 0.57). With that normal, e₃₁,f is +2.50 C/m² for a stretch along (x, y, z) = (−0.03, 1.00, −0.05), against +1.19 for one across that. Of the +2.50, −0.01 comes from the electrons with the atoms held, and +2.51 from the atoms' shifts. The harvesting figure e₃₁,f²/ε is up to 6.5 GPa, with the normal along (x, y, z) = (0.37, 0.91, −0.18), where e₃₁,f is 2.48 C/m² in size and the film's relative permittivity is 107.", "In size, the largest longitudinal d is 25.3 pC/N, along (x, y, z) = (0.66, 0.75, 0.00). The largest voltage coefficient g of a plate with electrodes on its faces, which is d over the free crystal's permittivity, both along its normal, is 27.0 mV m/N, along (x, y, z) = (0.71, 0.71, 0.04). The largest shear coefficient of any cut is 39.2 pC/N in size, with the field along (x, y, z) = (−0.07, 1.00, 0.00), and the shear in a plane that contains the field. The hydrostatic coefficient, which is the polarisation that an equal pressure on all sides gives, is 19.2 pC/N in size."]}, "run_times": {"this_property": ["r²SCAN DFPT Γ-point phonons, permittivity and Born charges with their ground state (20 atoms, 64 k-points, further k-points of its own for the field's response): 3.8 min on 16 vCPUs (Intel Xeon).", "r²SCAN DFPT Γ-point phonons with their ground state (20 atoms, 240 k-points): 24 min on 16 vCPUs (Intel Xeon).", "r²SCAN single point with Berry-phase polarisation, 13 runs (20 atoms, 100 k-points): 11 to 39 s each on 16 vCPUs, summing to 4.3 min.", "Together these used 8.5 vCPU-hours."]}}